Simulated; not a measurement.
{"what": "the N 1s, Al 2p, Mo 3d and O 1s XPS lines at a defect", "defect": "N in place of O", "place": "1.0 Å from the electrode's outer plane at interface 1", "stack": "amorphous Al₂O₃ between Mo(110) electrodes with 6.2 more O per nm²", "series": ["XPS lines: Impurities in place of O at interface 1, in a stack of amorphous Al₂O₃ between Mo(110) electrodes with 6.2 more O per nm², by the element", "XPS lines: N in place of O at the interface, for amorphous Al₂O₃ between electrodes, by the electrode"], "model": "The clean cell has 259 atoms and an area of 112 Å², with sides of 10.3 and 10.9 Å. It repeats the electrode and the oxide with no vacuum, so it's a shorted capacitor with two interfaces, whose outer planes of metal are 19.3 Å apart. The electrode is 5 atomic planes of bcc Mo(110). It has r²SCAN's lattice. The oxide has 7 O atoms beyond its formula for each interface. So thin a glass lies partly in layers along the electrodes. The learned potential PET-MAD melted the oxide and cooled it over 19 ps to its bulk's density, with springs that kept the electrode whole and the layers from mixing. r²SCAN took one of 3 such stacks, in which less space charge was frozen than in the lowest, tried 14 local disturbances on it (none of the last round lowered it by over 0.06 eV), and relaxed its atoms and period. It is one model, and a real interface has many structures. A barrier comes from a straight line through the oxide's inner potentials, extended towards the metal, though in a glass they can bend. ", "method": "XPS binding energies by ΔSCF in VASP 6.6.1, with plane waves to 420 eV and PAW potentials, in the meta-GGA r²SCAN, the meta-GGA LAK and the GGA PBEsol, each self-consistent. A binding energy is the total energy with one core electron taken from one atom, less the ground state's, with the atoms held. The valence electrons relax about the hole. The hole is spherical and has no spin, and the other core electrons are frozen, so there are no multiplets, spin–orbit splittings, satellites or widths. The structures were relaxed beforehand in our DFT code's r²SCAN. The runs have the one k-point (¼, ¼, 0), 0.2 eV of Gaussian smearing and no spin. The electron goes to the Fermi level, so the cell stays neutral. The hole's periodic images are removed by this study's own model of a Gaussian charge between grounded plates, with the oxide's calculated optical permittivity. The metal's electrons screen the hole, partly on its own atom, whose gain is counted in the bands within about 1 eV of the Fermi level. Holes are made only in the metal and within about 5.5 Å of it, since in so small a cell a further one and its images can pull the oxide's conduction band down to the Fermi level. The defect has the lowest form that a search found near its site, from starts that were built by rule or proposed by learned potentials. It's named as it was built, and its bonds show what it became. Only a few of the added and near atoms have a hole. Most near ones were picked for a bond to an added atom or for the largest change of their potential in our DFT code, so they aren't typical. The Fermi level sets its charge. Its own images are removed by that model too, with the static permittivity and a charge that is fitted to the far atoms' levels. The PAW files are Al_GW, Mo_sv, N and O. Where mixing didn't settle, a run went on by direct minimisation, and any error from FEXCP is that first try's.", "known_errors": "Against measurements, this study's HSE06 values (r²SCAN's at metals) were off on average by 0.32 eV (28.4%) in 55 shifts of atoms at interfaces or defects (with the right sign in 50 of the 51 of 0.3 eV or more), 0.33 eV (12.1%) in 16 shifts between layers (with the right sign in 16 of the 16 of 0.3 eV or more) and 0.42 eV (42% of a typical shift of 1 eV) in 38 lines counted from another element's or from a metal's Fermi level. Our marks are 25% with nine right signs in ten for each of the first two groups, and 0.5 eV for the third. By those, the first misses. Without GeO₂'s values, whose miss led us to change Ge's PAW file, the first group was 0.29 eV (26.6%) off, and the first misses. 49 more measured values have no calculated one. A measured peak's assignment to a bonding is itself often inferred, and some were measured on another shell, as Ga's and Ge's 3d. Of the shifts in the first two groups, O's 12 were 0.50 eV (32.1%) off. As a test of the frozen core, HSE06's shifts between gas molecules were set against all-electron ΔSCF in PySCF: N 1s was, on average over 5 shifts, 0.07 eV (2%) off; Al 2p was, on average over 2 shifts, 0.15 eV (12%) off; Mo 3d was, in one shift, 0.33 eV (7%) too large; O 1s was, on average over 15 shifts, 0.02 eV (1%) off. The oxide's binding energies include this model's interface dipole, and are probably too high: against 18 measurements, such stacks' barriers for electrons in our DFT code's HSE06 were 0.8 eV off on average (25%) with oxidised interfaces and 1.3 eV (42%) with stoichiometric ones, mostly too low. In r²SCAN, in two stacks on Ru, a 4 × 4 mesh of k-points lowered the metal's line by 0.12 to 0.13 eV, which can be most of a metal atom's shift, and six of the oxide's by up to 0.06 eV (6% of a shift of 1 eV). In four stacks, twice the area moved eight of the oxide's lines by −0.07 to +0.12 eV. It raised most those whose hole draws part of an electron into the oxide, as happens where the barrier is low. ", "notes": ["With the defect, N260 lies 2.2 Å from the site of O150, on which it was put; 4 bonds beyond the defect's own atoms have formed or broken, so the changes include a rearrangement of the stack."], "conventions": "A shift is positive where the binding energy is higher, and counts from a layer's mean line in the clean stack: Al 2p and O 1s from that of the amorphous Al₂O₃ and Mo 3d from that of the electrode. A mean line is that of the layer's regular inner atoms, with their mean initial state and the mean screening of up to three of them. In the oxide they are those 3 to 5.5 Å from the metal, which screens them more than it would a thick film, and so unevenly that this zero is uncertain by a few tenths of an eV. A shift's initial-state part is that of the core's Kohn–Sham level in the ground state, and its final-state part is the rest, which comes from how the hole is screened. Each binding energy is calculated as a difference from the same line in a gas, and put on an absolute scale by the measured N 1s at 405.56 eV in NH₃ (as given in Huang, J. Chem. Theory Comput., 20, 7990, 2024), Al 2p at 79.33 eV in Al(C₅H₇O₂)₃ (as given in Schaaf, Lawrence Berkeley Laboratory preprint LBL-4176, 1975, on an old scale that is probably about 0.2 eV low), Mo 3d₅/₂ at 233.9 eV in Mo(C₅H₅)₂H₂ (as given in Wiebelhaus, Inorg. Chem.) and O 1s at 539.9 eV in H₂O (as given in Huang, J. Chem. Theory Comput., 20, 7990, 2024). A shift uses no measured value. Bader charges are our DFT code's, in r²SCAN, without the hole. Atoms keep their numbers in the clean stack. A depth counts from the plane that divides two layers, which an interface's own atoms can lie on either side of. Added atoms follow the last. A change is an atom's binding energy with the defect, less its own in the clean stack. Places in Å count from the defect's centre, with z across the layers.", "mean_lines_of_the_clean_stack": [{"line": "Mo 3d", "layer": "electrode", "inner_atoms": 16, "of_which_a_hole_counts_in_the_mean": 1, "shift_eV": "the zero", "Mo 3d₅/₂ binding energy from the Fermi level, eV": {"r²SCAN": 228.07, "LAK": 228.12, "PBEsol": 228.13}, "standard_deviation_of_their_initial_state_shifts_in_PBEsol_eV": 0.01}, {"line": "Al 2p", "layer": "amorphous Al₂O₃", "inner_atoms": 22, "of_which_a_hole_counts_in_the_mean": 3, "shift_eV": "the zero", "Al 2p binding energy from the Fermi level, eV": {"r²SCAN": 75.41, "LAK": 75.43, "PBEsol": 75.36}, "standard_deviation_of_their_initial_state_shifts_in_PBEsol_eV": 0.25, "part of the line that is screening by the other layers, in the continuum model, eV": -0.49}, {"line": "O 1s", "layer": "amorphous Al₂O₃", "inner_atoms": 34, "of_which_a_hole_counts_in_the_mean": 3, "shift_eV": "the zero", "O 1s binding energy from the Fermi level, eV": {"r²SCAN": 531.95, "LAK": 531.96, "PBEsol": 531.96}, "standard_deviation_of_their_initial_state_shifts_in_PBEsol_eV": 0.45, "part of the line that is screening by the other layers, in the continuum model, eV": -0.55}], "the_same_atoms_in_the_clean_stack": [{"atom": "Al113", "place": "2.5 Å into the amorphous Al₂O₃ from the electrode's outer plane at interface 1", "bonds_angstrom": {"O214": 1.802, "O97": 1.835, "O227": 1.843, "O251": 1.884, "O150": 2.048}, "bader_charge": 2.56, "Al 2p shift, eV": {"r²SCAN": -0.81, "LAK": -0.84, "PBEsol": -0.75}, "parts_of_PBEsol's_shift_eV": {"initial_state": -0.17, "final_state": -0.58}, "Al 2p binding energy from the Fermi level, eV": {"r²SCAN": 74.6, "LAK": 74.59, "PBEsol": 74.61}, "its_gain_of_electrons_with_the_hole_in_r²SCAN": 0.08}, {"atom": "Mo75", "place": "in the electrode's outer plane at interface 1", "bonds_angstrom": {"O250": 2.087, "O150": 2.227, "Mo68": 2.594, "Mo58": 2.601, "Mo71": 2.679, "Mo55": 2.82, "Mo51": 3.066, "Mo62": 3.264}, "bader_charge": 0.51, "Mo 3d shift, eV": {"r²SCAN": 0.24, "LAK": 0.22, "PBEsol": 0.23}, "parts_of_PBEsol's_shift_eV": {"initial_state": 0.33, "final_state": -0.1}, "Mo 3d₅/₂ binding energy from the Fermi level, eV": {"r²SCAN": 228.31, "LAK": 228.33, "PBEsol": 228.36}}, {"atom": "O147", "place": "3.4 Å into the amorphous Al₂O₃ from the electrode's outer plane at interface 1", "bonds_angstrom": {"Al225": 1.788, "Al174": 1.815, "Al217": 2.121, "Al201": 2.135}, "bader_charge": -1.74, "O 1s shift, eV": {"r²SCAN": 0.32, "LAK": 0.3, "PBEsol": 0.3}, "parts_of_PBEsol's_shift_eV": {"initial_state": 0.47, "final_state": -0.17}, "O 1s binding energy from the Fermi level, eV": {"r²SCAN": 532.27, "LAK": 532.26, "PBEsol": 532.26}, "its_gain_of_electrons_with_the_hole_in_r²SCAN": 0.0}], "with_the_defect": [{"place": "1.0 Å outside the electrode's outer plane at interface 1", "new_bonds_angstrom": {"Mo67–N260": 2.04, "Mo71–N260": 2.03, "Mo80–N260": 1.97, "Al113–N260": 1.85}, "broken_bonds_angstrom": {"Mo71–O247": 3.14, "Mo72–O163": 2.76, "Mo79–O250": 2.66, "Mo80–O165": 3.1}, "atoms_with_a_hole": [{"atom": "N260", "which": "added", "place": "1.0 Å outside the electrode's outer plane at interface 1", "bonds_angstrom": {"Al113": 1.848, "Mo80": 1.969, "Mo71": 2.03, "Mo67": 2.042}, "bader_charge": -1.62, "N 1s binding energy from the Fermi level, eV": {"r²SCAN": 396.3, "LAK": 396.15, "PBEsol": 396.67}}, {"atom": "Al113", "which": "bonded to the added N", "place": "2.6 Å into the amorphous Al₂O₃ from the electrode's outer plane at interface 1", "bonds_angstrom": {"O97": 1.765, "O214": 1.802, "N260": 1.848, "O227": 1.875, "O251": 2.04}, "bader_charge": 2.58, "Al 2p shift, eV": {"r²SCAN": -1.2, "LAK": -1.19, "PBEsol": -1.14}, "parts_of_PBEsol's_shift_eV": {"initial_state": -0.69, "final_state": -0.45}, "Al 2p binding energy from the Fermi level, eV": {"r²SCAN": 74.21, "LAK": 74.25, "PBEsol": 74.22}, "its_gain_of_electrons_with_the_hole_in_r²SCAN": 0.03, "change_eV": {"r²SCAN": -0.39, "LAK": -0.35, "PBEsol": -0.39}, "parts_of_PBEsol's_change_eV": {"initial_state": -0.52, "final_state": 0.13}}, {"atom": "Mo75", "which": "4.3 Å from the defect's centre", "place": "in the electrode's outer plane at interface 1", "bonds_angstrom": {"O250": 2.063, "Mo68": 2.589, "Mo58": 2.609, "Mo71": 2.61, "Mo55": 2.623, "Mo79": 2.905, "Mo51": 3.061, "Mo62": 3.11, "Mo70": 3.174, "Mo72": 3.24}, "bader_charge": 0.27, "Mo 3d shift, eV": {"r²SCAN": -0.08, "LAK": -0.1, "PBEsol": -0.08}, "parts_of_PBEsol's_shift_eV": {"initial_state": -0.03, "final_state": -0.05}, "Mo 3d₅/₂ binding energy from the Fermi level, eV": {"r²SCAN": 227.99, "LAK": 228.02, "PBEsol": 228.05}, "change_eV": {"r²SCAN": -0.32, "LAK": -0.31, "PBEsol": -0.31}, "parts_of_PBEsol's_change_eV": {"initial_state": -0.37, "final_state": 0.06}}, {"atom": "O147", "which": "3.5 Å from the defect's centre", "place": "3.5 Å into the amorphous Al₂O₃ from the electrode's outer plane at interface 1", "bonds_angstrom": {"Al225": 1.787, "Al174": 1.8, "Al217": 2.088, "Al201": 2.265}, "bader_charge": -1.74, "O 1s shift, eV": {"r²SCAN": 0.06, "LAK": 0.06, "PBEsol": 0.07}, "parts_of_PBEsol's_shift_eV": {"initial_state": 0.19, "final_state": -0.12}, "O 1s binding energy from the Fermi level, eV": {"r²SCAN": 532.01, "LAK": 532.03, "PBEsol": 532.03}, "its_gain_of_electrons_with_the_hole_in_r²SCAN": 0.0, "change_eV": {"r²SCAN": -0.26, "LAK": -0.24, "PBEsol": -0.23}, "parts_of_PBEsol's_change_eV": {"initial_state": -0.29, "final_state": 0.06}}], "near_atoms_angstrom": {"N260": [0.0, 0.0, 0.0], "Al113": [0.81, -0.42, 1.61], "Mo80": [-1.07, 1.25, -1.08], "Mo71": [-0.66, -1.54, -1.14], "Mo67": [1.62, 0.61, -1.08], "O251": [2.4, -0.66, 0.35], "O227": [-0.85, -0.92, 2.31], "O247": [-2.57, 0.51, 0.28], "O97": [1.05, 1.17, 2.34], "Al225": [-2.17, 0.16, 1.98], "Mo70": [1.93, -2.17, -1.07], "Mo54": [0.4, -0.47, -3.26], "O147": [-1.7, 1.8, 2.5], "O214": [1.45, -1.6, 2.81], "Mo78": [1.39, 3.25, -1.05], "Mo65": [-3.42, -0.98, -1.0], "Al217": [0.16, 2.73, 2.69], "Mo75": [-0.55, -4.15, -1.12]}, "PBEsol's initial-state changes of the near atoms' lines, with no hole, eV": {"Al113 2p": -0.52, "Mo80 3d": -0.06, "Mo71 3d": -0.19, "Mo67 3d": 0.22, "O251 1s": -0.19, "O227 1s": -0.15, "O247 1s": -0.39, "O97 1s": -0.08, "Al225 2p": -0.03, "Mo70 3d": -0.24, "Mo54 3d": 0.01, "O147 1s": -0.29, "O214 1s": 0.06, "Mo78 3d": 0.08, "Mo65 3d": 0.3, "Al217 2p": -0.09}}], "agreement_of_the_functionals_on_the_changes": {"margin": 0.1, "all methods": {"on_each_atom's_sign": {"agree": 3, "disagree": 0}, "on_each_pair's_order": {"agree": 1, "disagree": 0, "too_close_to_tell": 2}}, "LAK against r²SCAN": {"on_each_atom's_sign": {"agree": 3, "disagree": 0}, "on_each_pair's_order": {"agree": 1, "disagree": 0, "too_close_to_tell": 2}, "mean_difference": 0.0233, "mean_absolute_difference_as_percent_of_the_mean_size": 7.2, "mean_absolute_difference_in_changes_between_atoms_as_percent_of_their_mean_size": null}, "PBEsol against r²SCAN": {"on_each_atom's_sign": {"agree": 3, "disagree": 0}, "on_each_pair's_order": {"agree": 1, "disagree": 0, "too_close_to_tell": 2}, "mean_difference": 0.0133, "mean_absolute_difference_as_percent_of_the_mean_size": 4.1, "mean_absolute_difference_in_changes_between_atoms_as_percent_of_their_mean_size": null}}, "median minutes for one hole on 32 CPUs, with each functional starting from the last one's orbitals": {"PBEsol": 9.7, "r²SCAN": 5.6, "LAK": 5.0}, "run_times": ["single points of the ground state in VASP, in PBEsol, then r²SCAN, then LAK, 2 runs (259 atoms): 910 to 1,648 s each on 32 vCPUs (AMD EPYC, Intel Xeon).", "single points with a core hole in VASP, in PBEsol, then r²SCAN, then LAK, 13 runs (259 atoms): 802 to 2,016 s each on 32 vCPUs (AMD EPYC, Intel Xeon)."]}